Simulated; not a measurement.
{"formula": "Cu3Ag", "space_group": "Pm-3m", "property": "vacancy", "of": {"defect": "Ag vacancy", "charge": 0}, "method": {"name": "r²SCAN supercell, relaxed in a fixed cell", "program": "dft", "known_error": "In 25 pure metals the vacancy's energy was 0.3 eV from the measured one on average and up to 1.1 eV off; no alloy or metallic compound was checked, and of magnetic compounds only two oxides, whose O vacancies were 0.3 and 0.9 eV too high."}, "notes": ["It is in a supercell of 64 atoms that repeats every 10.5 Å."], "caution": "Some of these results are doubtful; see the notes after them.", "values": {"formation_energy_with_its_atom_put_in_its_element_eV": 1.12, "the_same_with_no_atom_moved_eV": 1.28, "element_as": "fcc Ag (space group Fm-3m)", "change_of_net_moment_muB": 0.0}, "structure": {"cell": {"a": 3.727}, "sites": [["Cu", "3c", 0, 0.5, 0.5], ["Ag", "1a", 0, 0, 0]], "relaxed_in": "r²SCAN", "starting_structure": "an ordered model of a disordered alloy, made by putting other elements into a structure from the Materials Project or the Crystallography Open Database and relaxing it with the learned potential PET-OMat"}, "ground_state": {"method": "r²SCAN", "program": "dft", "energy_above_hull_meV_per_atom": 101, "magnetic_order": "none"}, "notes_on_the_results": {"notes": ["Relaxing moves the nearest atoms: 12 Cu by 0.07 Å inwards on average.", "A learned potential (PET-OMat) gave DFT its first guess, and found no other low minimum by pushing the atoms around this vacancy.", "The crystal lies above a mixture that has elemental Ag, so Ag's chemical potential in it may be above the element's, which would raise the energy by as much.", "The remaining notes are on the crystal's structure and ground state.", "Another structure of this formula, one from OQMD in space group P4/nmm, lies 43 meV per atom below the crystal."]}, "run_times": {"this_property": ["The learned potential PET-OMat, relaxations of a supercell with a vacancy (63 atoms, 1 defect position): 25 s on 16 vCPUs (AMD EPYC).", "r²SCAN relaxation in a fixed cell, 2 runs (3×3×3 k-mesh, 4 steps): 25 s (63 atoms) and 27 s (64 atoms) on 16 vCPUs (AMD EPYC).", "r²SCAN single point, 3 runs (63 atoms): from 31 s (3×3×3 k-mesh, spin-polarised) to 1.9 min (6×6×6 k-mesh) on 16 vCPUs, summing to 2.9 min.", "r²SCAN single point, 3 runs: from 6 s (4 atoms, 432 k-points) to 43 s (63 atoms, 3×3×3 k-mesh) on 4 vCPUs, summing to 72 s.", "Together these used 72 vCPU-minutes.", "Its runs, timed or not, include those on the perfect crystal, but not any shared ones behind its element's energy."]}}